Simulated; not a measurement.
{"formula": "AgMgHg2F8", "space_group": "P-1", "property": "relaxed structure and formation energy", "method": {"name": "r²SCAN", "program": "dft", "known_error": "On oxides and halides in our tests, it missed measured formation enthalpies by 0.07 eV per atom and volumes by 1% on average. Its competing phases and elements may have used any of our builds. Put on one zero, their energies agreed within 0.13 meV per atom in nine of ten, but about one magnetic run in fifty ended in another state."}, "notes": ["The values with spin–orbit coupling rest on a further run, with no atom moved and the spins started along c. All the others leave it out.", "The hull is built from a list of measured and predicted phases of these elements, in the same method. Most of those were relaxed by a learned potential and then loosely by DFT, which in a few left the potential's cell as it was.", "In our tests the cohesive energies of 22 transition metals missed by 0.4 eV per atom on average, and a compound carries its elements' errors in proportion.", "A label such as F1 counts that element's sites, in the structure's order.", "The formation energy is relative to fcc Ag, hcp Mg, solid Hg and F₂ molecules.", "Our list of phases has no other structure of this formula, so none was compared.", "Its gap is called direct or indirect in the zone of the magnetic cell, which is twice as large as the crystal's primitive cell and folds its bands.", "r²SCAN can choose the wrong magnetic order, or give one to a crystal that really has none."], "caution": "Some of these results are doubtful; see the notes after them.", "values": {"formation_energy_eV_per_atom": -2.044, "energy_above_hull_meV_per_atom": 57, "cohesive_energy_eV_per_atom": 3.09, "band_gap_eV": 1.27, "gap_is_direct": false, "least_direct_gap_eV": 1.29, "density_g_per_cm3": 6.93, "volume_Å3_per_atom": 13.68, "magnetic_order": "antiferromagnetic", "kind_of_order_is_decided_in_this_method": true, "net_moment_μB_per_formula_unit": 0.0, "formation_energy_with_spin_orbit_eV_per_atom": -2.034, "band_gap_with_spin_orbit_eV": 1.22, "dimensions_of_bonding": 3, "is_polar": false, "nearest_neighbours_Å": {"Mg–F": 1.97, "Ag–F": 2.09, "Hg–F": 2.25}, "neighbours": {"Ag": "6 F (2 at 2.09, 2 at 2.11 and 2 at 2.73 Å) [2 more F at 3.11 Å]", "Mg": "6 F (2 at 1.97, 2 at 2.05 and 2 at 2.06 Å) [MgF₆ octahedron, angles 79 to 101°]", "Hg": "7 F at 2.25 to 2.50 Å", "F1": "1 Mg at 2.05 Å, 2 Hg at 2.36 and 2.50 Å and 1 Ag at 2.73 Å", "F2": "1 Mg at 2.06 Å, 1 Ag at 2.11 Å and 1 Hg at 2.34 Å", "F3": "1 Mg at 1.97 Å and 2 Hg at 2.25 and 2.37 Å", "F4": "1 Ag at 2.09 Å and 2 Hg at 2.33 and 2.35 Å"}, "shortest_distances_of_other_pairs_Å": {"Mg–Hg": 3.41, "Hg–Hg": 3.46, "Ag–Mg": 3.58, "Ag–Hg": 3.69}, "lowest_mixture_of_other_formulas": [{"formula": "AgHgF4", "space_group": "I4/mcm", "share_of_atoms": 0.5, "formation_energy_eV_per_atom": -1.477, "structure_is_from": "Alexandria"}, {"formula": "HgF2", "space_group": "Fm-3m", "share_of_atoms": 0.25, "formation_energy_eV_per_atom": -1.614, "structure_is_from": "the Materials Project"}, {"formula": "MgF2", "space_group": "P4_2/mnm", "share_of_atoms": 0.25, "formation_energy_eV_per_atom": -3.835, "structure_is_from": "the Materials Project"}], "energy_above_that_mixture_meV_per_atom": 57}, "structure": {"cell": {"a": 4.387, "b": 5.245, "c": 7.161, "alpha": 86.29, "beta": 90.42, "gamma": 87.23}, "sites": [["Ag", "1a", 0, 0, 0], ["Mg", "1b", 0, 0, 0.5], ["Hg", "2i", 0.4293, 0.5227, 0.736], ["F", "2i", 0.0996, 0.2801, 0.3006], ["F", "2i", 0.1399, 0.1602, 0.7387], ["F", "2i", 0.3655, 0.7738, 0.4709], ["F", "2i", 0.3765, 0.7398, 0.0088]], "relaxed_in": "r²SCAN", "before_relaxation": {"source": "a calculated one from the Alexandria database", "space_group": "P-1", "cell": {"a": 4.789, "b": 5.242, "c": 7.22, "alpha": 87, "beta": 89.31, "gamma": 89.36}, "sites": [["Ag", "1a", 0, 0, 0], ["Mg", "1b", 0, 0, 0.5], ["Hg", "2i", 0.4766, 0.5077, 0.7384], ["F", "2i", 0.1507, 0.2319, 0.2932], ["F", "2i", 0.1581, 0.1791, 0.7358], ["F", "2i", 0.3194, 0.7555, 0.4865], ["F", "2i", 0.3297, 0.7279, 0.0023]]}}, "notes_on_the_results": {"notes": ["DFT reaches this structure both by itself and after a learned potential has taken the relaxation's first steps. No distortion of lower symmetry was looked for, except any that an order of spins or orbitals brings, so the crystal may be unstable against one.", "Through its 6 F, Ag shares edges with 2 Mg and 2 Hg, and corners with 6 Hg. Through its 6 F, Mg shares edges with 2 Ag and 2 Hg, and corners with 6 Hg. Through its 7 F, Hg shares edges with 1 Ag, 1 Mg and 2 Hg, and corners with 3 Ag, 3 Mg and 2 Hg.", "Without a U, the gap in r²SCAN of a compound with moments on an open d shell can be several times too narrow."]}, "run_times": {"relaxation_and_ground_state": ["The learned potential PET-MAD, first guess at the structure, which DFT may not use (12 atoms): 11 s on 4 vCPUs (AMD EPYC).", "r²SCAN single point, 5 runs (12 atoms): from 4 s (60 k-points, light settings) to 9 s (60 k-points, spin-polarised) on 4 vCPUs (AMD EPYC), summing to 33 s.", "r²SCAN single point, 14 runs (spin-polarised, light settings): from 5 s (24 atoms, 30 k-points) to 25 s (24 atoms, 90 k-points) on 16 vCPUs (Intel Xeon), summing to 3.0 min.", "r²SCAN relaxation, 5 runs (spin-polarised): from 9 s (12 atoms, 60 k-points, 2 steps) to 28 s (12 atoms, 112 k-points, 9 steps) on 16 vCPUs (Intel Xeon), summing to 1.7 min.", "r²SCAN single point with band energies, 3 runs (24 atoms, spin-polarised): from 16 s (24 k-points, bands at 14 k-points) to 53 s (120 k-points, bands at 114 k-points) on 16 vCPUs (Intel Xeon), summing to 91 s.", "r²SCAN+SOC single point with band energies (24 atoms, 24 k-points, bands at 14 k-points): 54 s on 16 vCPUs (Intel Xeon).", "Together these used 2.0 vCPU-hours."]}}